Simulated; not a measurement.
{"formula": "Ba2Bi", "space_group": "Pnma", "property": "Bader charges", "method": {"name": "r²SCAN+rVV10, with Bader's analysis of the density", "program": "our DFT code", "known_error": "In our tests on over 100 crystals, our DFT code's and VASP's mean charges of an element differed by 0.01 e in the median, and by about 0.3 e at most, in perchlorates, where our DFT code's match a calculation with all the electrons."}, "notes": ["Sites are numbered by element in the order of the structure's list, and are given only where an element's atoms differ by 0.05 e or more.", "A Bader charge is not an oxidation state: in a salt it's usually smaller, and in an alloy it also counts how the atoms share the space.", "Our own script averages the atoms' charges, and gives any maximum of the density on a bond between two like atoms of a non-metal or metalloid to those atoms.", "Electrons between the atoms, as in an electride, count as an atom's unless the density has a maximum there.", "The values leave out spin–orbit coupling."], "caution": "The crystal's structure or ground state is in some doubt; see the notes after the results.", "values": {"mean_charges_e": {"Ba": 0.94, "Bi": -1.88}, "charges_of_unlike_sites_e": {"Ba1": 0.9, "Ba2": 0.98}, "mean_basin_volumes_Å3": {"Ba": 35.8, "Bi": 58.3}}, "structure": {"cell": {"a": 8.431, "b": 5.383, "c": 11.45}, "sites": [["Ba", "4c", 0.0607, 0.25, 0.1822], ["Ba", "4c", 0.1413, 0.25, 0.5609], ["Bi", "4c", 0.2177, 0.25, 0.8715]], "relaxed_in": "r²SCAN+rVV10", "starting_structure": "a calculated one from the Open Quantum Materials Database"}, "ground_state": {"method": "r²SCAN+rVV10", "program": "our DFT code", "energy_above_hull_meV_per_atom": 26, "magnetic_order": "ferromagnetic", "kind_of_order_is_decided_in_this_method": false}, "notes_on_the_results": {"notes": ["The remaining notes are on the crystal's structure and ground state.", "Another structure of this formula, one from the Materials Project in space group I4/mmm, lies 5 meV per atom below the crystal.", "The magnetic order is undecided, since the lowest states are too close to rank with confidence. DFT often gives a metal weak moments that the real one lacks, so this one's may not be real.", "The ground state's bands, in r²SCAN+rVV10, touch or overlap only slightly, and that functional can close a real gap."]}, "run_times": {"this_property": ["Our DFT code, r²SCAN+rVV10 single point with Bader charges (12 atoms, 180 k-points, spin-polarised): 62 s on 16 vCPUs (Intel Xeon)."]}}